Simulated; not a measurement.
{"formula": "GaAlN2", "space_group": "P-4m2", "property": "point defect", "of": {"defect": "N on Al's site"}, "method": {"name": "r²SCAN supercell at one k-point, searched from several starting structures in PBEsol, corrected for its size, and set against HSE06's band edges", "program": "VASP 6.6.1, with our DFT code for the band edges and the permittivity, and pydefect 0.10.1 for the correction"}, "notes": ["Charges from +2 to −2 were calculated, in a supercell of 72 atoms whose images lie 9.9 Å apart. There, at one mean-value k-point, away from Γ, VASP relaxed 18 defect structures with PBEsol, and then, with r²SCAN, the best at each charge that the defect held. A relaxation stops, often at its first step in the second functional, once it is predicted to gain under 4 meV more in the first or 8 meV in the second, and that gain is counted. One that runs out of steps may have up to 50 meV left. The size correction (after Kumagai and Oba) uses a static permittivity of 8.8 to 8.9 by axis.", "N₂ is taken as no richer than at 1000 K and 1 bar, and all else is at 0 K.", "The remaining notes are on the crystal's structure and ground state.", "The gap in r²SCAN is typically 20 to 30% too narrow, by our tests."], "caution": "Some of these results are doubtful; see the notes after them.", "values": {"host_band_gap_eV": 4.17, "stable_charges": [2, 1, 0, -1, -2], "transition_levels": [{"charges": "+2/+1", "above_valence_band_eV": 1.06, "below_conduction_band_eV": 3.11}, {"charges": "+1/0", "above_valence_band_eV": 2.29, "below_conduction_band_eV": 1.87}, {"charges": "0/-1", "above_valence_band_eV": 2.52, "below_conduction_band_eV": 1.65}, {"charges": "-1/-2", "above_valence_band_eV": 4.03, "below_conduction_band_eV": 0.14}], "formation_energy_with_fermi_level_at_valence_band_top_eV": {"+2": 5.98, "+1": 7.04, "0": 9.33, "-1": 11.85, "-2": 15.88}, "formation_energy_with_fermi_level_in_mid_gap_eV": 9.12, "growth_for_these_energies": {"favours_the_defect": "most", "chemical_potentials_from_elements_at_0_K_eV": {"N": -1.03, "Al": -2.23}, "in_equilibrium_with": ["the phases into which the crystal would decompose, in its place", "N₂ gas at 1000 K and 1 bar", "solid AlN from the Materials Project"]}, "opposite_growth": {"chemical_potentials_from_elements_at_0_K_eV": {"N": -1.31, "Al": -1.96}, "in_equilibrium_with": ["the phases into which the crystal would decompose, in its place", "elemental Ga", "solid AlN from the Materials Project", "solid GaN from the Materials Project"], "adds_to_formation_energy_eV": 0.55}, "unpaired_electrons": {"+2": 0, "+1": 1, "0": 0, "-1": 1, "-2": 0}, "capture_of_a_carrier": {"charge_before": 0, "captures": "hole", "zero_phonon_line_eV": 2.3, "relaxation_energy_eV": 1.3, "mean_phonon_energy_meV": 35, "huang_rhys_factor": 37.5, "classical_barrier_to_nonradiative_capture_eV": 0.19, "emission_peak_if_radiative_eV": 1.0, "emission_width_at_300_K_eV": 0.65}}, "structure": {"cell": {"a": 3.139, "c": 4.423}, "sites": [["Ga", "1a", 0, 0, 0], ["Al", "1c", 0.5, 0.5, 0.5], ["N", "2g", 0, 0.5, 0.2609]], "relaxed_in": "r²SCAN", "starting_structure": "a calculated one from the Open Quantum Materials Database"}, "ground_state": {"method": "r²SCAN", "program": "our DFT code", "energy_above_hull_meV_per_atom": 16, "magnetic_order": "none"}, "notes_on_the_results": {"notes": ["Aligned by the mean electrostatic potential, HSE06's valence-band top lies 0.62 eV below r²SCAN's, and its conduction-band bottom 0.18 eV above r²SCAN's, whose gap is 3.37 eV with the supercell's settings. Unless it is said below, a deep level stays put while those edges move, so its depth changes by that edge's shift.", "At a charge of +2, it has 4 N at 1.56 Å, where Al had 4 N at 1.89 Å. At a charge of +1, with one unpaired electron and 79% of the atoms' spin on two N, it has 3 N at 1.50 Å, where Al had 4 N at 1.89 Å (of which 1 N is now 2.39 Å away), and lies 0.3 Å off the site. At a charge of 0, it has 3 N at 1.54 Å, where Al had 4 N at 1.89 Å (of which 1 N is now 2.98 Å away), and lies 0.9 Å off the site. At a charge of −1, with one unpaired electron and 62% of the atoms' spin on one N, it has 2 N at 1.48 Å, where Al had 4 N at 1.89 Å (of which 2 N are now 2.42 to 3.05 Å away), and lies 1.0 Å off the site. At a charge of −2, it has 2 N at 1.56 Å, where Al had 4 N at 1.89 Å (of which 2 N are now 2.56 to 3.02 Å away), and lies 1.0 Å off the site.", "These energies put the crystal 16 meV per atom above its competing phases of other formulas, which is within the functional's error, so it is taken as level with them, which narrows the chemical potentials' range or fixes them.", "At a charge of 0 the defect can capture a hole from the valence-band top, which frees 2.30 eV. The atoms then move, by 2.5 amu^½ Å in mass-weighted distance, and give 1.30 eV to phonons, so the emission peaks at 1.00 eV. Of that relaxation, 0.18 eV is the correction for the cell's size, mostly for the ions' polarisation beyond it. The motion and its forces are only those within the cell. By the forces that set off that motion, the phonons' mean energy is 35 meV, and so the Huang–Rhys factor is 37. That makes the band 0.50 eV wide at half its height in the cold, and 0.65 eV at 300 K. The two states' parabolas cross 0.19 eV up, which is the classical barrier to capture without light. Any error in HSE06's gap passes into these energies. Stiff modes rule the phonons' mean energy, so the Huang–Rhys factor is a lower bound. In our tests in GaN, this method's emission peaks were 0.15 to 0.9 eV too low.", "That near the conduction-band bottom, and at so high a charge, (−1/−2) may not lie in the gap at all, given the error of the correction for the cell's size.", "The level (−1/−2) lies inside r²SCAN's own conduction band, and would leave the gap if it moved with that edge to HSE06's. The charge 0 is stable by only 0.11 eV, which is within this method's error, so it may not be stable at all. Only the nearest neighbours are listed, so longer bonds may be left out. HSE06 often makes so wide a gap too narrow, by a few tenths of an eV or, in the widest, by over 2 eV, so levels may lie further from one edge or both than is given, and one just inside the true gap may be missed. The edges' error also passes into the formation energies of charged states, and of those with a shallow or localised carrier.", "The remaining notes are on the crystal's structure and ground state.", "Another structure of this formula, one from the Materials Project in space group P3m1, lies 8 meV per atom below the crystal."], "on_the_method": {"known_error": "This sort of defect wasn't checked systematically, but donors' levels deeper than 0.1 eV were 0.4 eV from measured ones on average, and anion vacancies' 0.6 eV; formation energies were 0.5 eV off for Schottky and Frenkel pairs, nearly all in halides, and a like calculation of neutral oxygen vacancies was 0.8 eV off."}}, "run_times": {"this_property": ["Our DFT code, r²SCAN single point (4 atoms, 192 k-points): 4 s on 4 vCPUs (Intel Xeon).", "Our DFT code, HSE06 single point with band energies (4 atoms, 108 k-points, bands at 1 k-point): 6 s on 16 vCPUs (Intel Xeon).", "Our DFT code, r²SCAN single point with band energies (4 atoms, 567 k-points, bands at 4 k-points): 5 s on 4 vCPUs (Intel Xeon).", "Our DFT code, r²SCAN DFPT Γ-point phonons, permittivity and Born charges with their ground state (4 atoms, 192 k-points, further k-points of its own for the field's response): 11 s on 4 vCPUs (AMD EPYC).", "pydefect, finite-size charge corrections, 20 runs: 2 to 3 s each on 4 vCPUs (AMD EPYC), summing to 41 s.", "Its runs, timed or not, include those on the perfect crystal, and any on an element, but not those behind its hull of competing phases."]}}